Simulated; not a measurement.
{"formula": "Sr3InAlSi2", "space_group": "Imm2", "property": "Bader charges", "method": {"name": "r²SCAN, with Bader's analysis of the density", "program": "our DFT code", "known_error": "In our tests on over 100 crystals, our DFT code's and VASP's mean charges of an element differed by 0.01 e in the median, and by about 0.3 e at most, in perchlorates, where our DFT code's match a calculation with all the electrons."}, "notes": ["Sites are numbered by element in the order of the structure's list, and are given only where an element's atoms differ by 0.05 e or more.", "A Bader charge is not an oxidation state: in a salt it's usually smaller, and in an alloy it also counts how the atoms share the space.", "Our own script averages the atoms' charges, and gives any maximum of the density on a bond between two like atoms of a non-metal or metalloid to those atoms.", "Electrons between the atoms, as in an electride, count as an atom's unless the density has a maximum there."], "structure": {"cell": {"a": 4.27, "b": 4.867, "c": 19.546}, "sites": [["Sr", "2a", 0, 0, 0], ["Sr", "2a", 0, 0, 0.3715], ["Sr", "2b", 0, 0.5, 0.6829], ["In", "2b", 0, 0.5, 0.2511], ["Al", "2b", 0, 0.5, 0.1149], ["Si", "2a", 0, 0, 0.546], ["Si", "2a", 0, 0, 0.8311]], "relaxed_in": "r²SCAN", "starting_structure": "a calculated one from the Open Quantum Materials Database"}, "values": {"mean_charges_e": {"Sr": 1.34, "In": -0.92, "Al": 0.74, "Si": -1.92}, "charges_of_unlike_sites_e": {"Si1": -2.36, "Si2": -1.48}, "mean_basin_volumes_Å3": {"Sr": 21.9, "In": 34.2, "Al": 18.9, "Si": 42.2}}, "ground_state": {"method": "r²SCAN", "program": "our DFT code", "energy_above_hull_meV_per_atom": 34, "magnetic_order": "none"}, "run_times": {"this_property": ["Our DFT code, r²SCAN single point with Bader charges (7 atoms, 480 k-points): 22 s on 4 vCPUs (AMD EPYC)."]}}